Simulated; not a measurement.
{"formula": "C13H14BClN4O4", "space_group": "P-1", "property": "spin–orbit splittings at the band edges", "method": {"name": "r²SCAN with spin–orbit coupling", "program": "dft", "known_error": "In our tests on 11 semiconductors with no atom heavier than tellurium, r²SCAN's split-off energies were typically 5% under the measured ones (in Carrier and Wei, arXiv:cond-mat/0403409), while its gaps are usually too narrow, and its spin splittings have had only one test against measurement (Sakano et al., arXiv:1205.3005)."}, "notes": ["The bands, and so the gap, were made self-consistent with spin–orbit coupling, with no atom moved.", "The crystal has an inversion, which with time reversal keeps every level twofold, so no band's spins are split.", "Coordinates of k are in the reciprocal axes of the conventional cell.", "The remaining notes are on the crystal's structure and ground state.", "In a crystal of molecules, the gap in r²SCAN+rVV10 was typically 35 to 45% narrower than by G₀W₀ in our tests."], "values": {"r²SCAN_gap_without_the_coupling_eV": 3.55, "r²SCAN_gap_with_the_coupling_eV": 3.55, "valence_top_at": "near k = (0.5, 0.25, 0.58)", "conduction_bottom_at": "zone-boundary point k = (0.5, 0.5, 0)", "valence_spin_splitting_meV": 0, "valence_spin_splitting_coefficient_α_eV_Å": 0, "conduction_spin_splitting_meV": 0, "conduction_spin_splitting_coefficient_α_eV_Å": 0}, "structure": {"cell": {"a": 7.393, "b": 9.35, "c": 11.545, "alpha": 84.38, "beta": 74.59, "gamma": 68.68}, "sites": [["C", "2i", 0.0102, 0.2943, 0.3901], ["C", "2i", 0.0383, 0.1901, 0.3032], ["C", "2i", 0.0151, 0.7614, 0.8046], ["C", "2i", 0.0749, 0.5501, 0.6329], ["C", "2i", 0.0972, 0.6051, 0.826], ["C", "2i", 0.1302, 0.4959, 0.7406], ["C", "2i", 0.2539, 0.6757, 0.1608], ["C", "2i", 0.3784, 0.3987, 0.1263], ["C", "2i", 0.399, 0.5055, 0.3098], ["C", "2i", 0.3898, 0.8666, 0.5701], ["C", "2i", 0.4798, 0.3512, 0.3451], ["C", "2i", 0.5003, 0.122, 0.0915], ["C", "2i", 0.4914, 0.7704, 0.725], ["H", "2i", -0.0082, 0.8452, 0.8707], ["H", "2i", 0.051, 0.2542, 0.4742], ["H", "2i", 0.1004, 0.4672, 0.5654], ["H", "2i", 0.1363, 0.5688, 0.911], ["H", "2i", 0.1143, 0.7307, 0.227], ["H", "2i", 0.2257, 0.6701, 0.0741], ["H", "2i", 0.2891, 0.3249, 0.9192], ["H", "2i", 0.3044, 0.1132, 0.6893], ["H", "2i", 0.3288, 0.9471, 0.5046], ["H", "2i", 0.3536, 0.7392, 0.1547], ["H", "2i", 0.3716, 0.1419, 0.0554], ["H", "2i", 0.3682, 0.891, 0.9831], ["H", "2i", 0.4416, 0.6613, 0.4849], ["H", "2i", 0.4731, 0.9815, 0.854], ["B", "2i", 0.2265, 0.3182, 0.7609], ["O", "2i", 0.241, 0.2235, 0.674], ["O", "2i", 0.29, 0.2552, 0.8615], ["O", "2i", 0.3328, 0.4224, 0.0293], ["O", "2i", 0.37, 0.6224, 0.3643], ["N", "2i", 0.3486, 0.5188, 0.1996], ["N", "2i", 0.4105, 0.9063, 0.6726], ["N", "2i", 0.4617, 0.2517, 0.1664], ["N", "2i", 0.4523, 0.7147, 0.5557], ["Cl", "2i", 0.1422, -0.0058, 0.3285]], "relaxed_in": "r²SCAN+rVV10", "starting_structure": "a measured one from the Crystallography Open Database"}, "ground_state": {"method": "r²SCAN+rVV10", "program": "dft", "energy_above_hull_meV_per_atom": 224, "magnetic_order": "none"}, "notes_on_the_results": {"notes": ["Without the coupling, neither edge is a threefold level that lies clear of the other bands, so no split-off energy is given.", "The remaining notes are on the crystal's structure and ground state.", "Its volume ends 8% smaller than in the measured structure from which it began. The calculation leaves out thermal and zero-point expansion."]}, "run_times": {"this_property": ["r²SCAN single point, 2 runs (74 atoms): 8 s (18 k-points) and 17 s (60 k-points) on 16 vCPUs (AMD EPYC).", "r²SCAN single point with band energies, 3 runs (74 atoms, 18 k-points): from 26 s (bands at 15 k-points) to 69 s (bands at 96 k-points) on 16 vCPUs, summing to 2.0 min.", "r²SCAN+SOC single point with band energies (74 atoms, 18 k-points, with a search for the band edges over many further k-points): 23 s on 16 vCPUs (AMD EPYC).", "Together these used 46 vCPU-minutes."]}}